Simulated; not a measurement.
{"formula": "NbW4Ir5", "space_group": "P4/mmm", "property": "orbital make-up of the electronic states", "method": {"name": "r²SCAN, with Löwdin's projections of the states", "program": "our DFT code", "known_error": "In our tests on 61 crystals, our DFT code and VASP agreed within 0.05 eV on a centre and 1 point on a share nine times in ten, but another choice of orbitals often changes a share by 10 to 60% of itself, and typically moves a centre by 0.1 eV, or by 0.3 for an early metal's d and 0.7 for a metal's p."}, "notes": ["Our DFT code projects the states on free atoms' orbitals, made orthogonal by Löwdin's method, and our own script averages over energy, so counts and shares are approximate.", "A shell's centre is the mean energy of the middle 80% of its filled states, over all its element's atoms, and its marks are the means around their 10% and 90% points. Its count includes its share of the bonds, so a formally empty shell has one too.", "Energies are from the Fermi level, and states are counted down to −12 eV, or −17 for Nb 4d and W 5d. A shell may have gaps between its marks, so its centre is a mean and needn't be a level. Weight in a distant band can pull a mark far out, and the centre too.", "Densities of states are of both spins, and are converged to about 5%, except beside narrow peaks and in dips. Those at the Fermi level are averaged over about 0.1 eV, so beside a steep edge they take in its tail.", "The rest of the states lies in shells that aren't named, such as most elements' outer s, or in no orbital, as between the atoms. Most metals' empty p shells aren't projected on, so their neighbours' counts and shares take in part of that weight.", "These states are calculated without spin–orbit coupling, which would split Ir 5d and W 5d."], "values": {"filled_shells": {"Nb 4d": {"electrons_per_atom": 4.2, "centre_eV": -2.52, "lower_mark_eV": -5.5, "upper_mark_eV": -0.5}, "W 5d": {"electrons_per_atom": 4.9, "centre_eV": -3.28, "lower_mark_eV": -6.3, "upper_mark_eV": -0.7}, "Ir 5d": {"electrons_per_atom": 7.8, "centre_eV": -3.58, "lower_mark_eV": -6.0, "upper_mark_eV": -1.1}}, "states_at_the_fermi_level_per_eV_per_atom": 0.48, "mean_states_per_eV_per_atom_in_ranges_from_the_fermi_level": {"−1.5 to 0 eV": 0.87, "−0.3 to 0 eV": 0.61, "0 to 0.3 eV": 0.43, "0 to 1.5 eV": 0.59}, "shares_at_the_fermi_level_percent": {"W 5d": 43, "Ir 5d": 32, "Nb 4d": 14, "the rest": 10}, "states_at_the_fermi_level_per_eV_per_atom_of_its_element": {"Nb 4d": 0.67, "W 5d": 0.52, "Ir 5d": 0.31}}, "structure": {"cell": {"a": 2.776, "c": 19.559}, "sites": [["Nb", "1a", 0, 0, 0], ["W", "2g", 0, 0, 0.2009], ["W", "2g", 0, 0, 0.4004], ["Ir", "1d", 0.5, 0.5, 0.5], ["Ir", "2h", 0.5, 0.5, 0.1049], ["Ir", "2h", 0.5, 0.5, 0.3019]], "relaxed_in": "r²SCAN", "starting_structure": "a calculated one from the Alexandria database"}, "ground_state": {"method": "r²SCAN", "program": "our DFT code", "energy_above_hull_meV_per_atom": 43, "magnetic_order": "none"}, "notes_on_the_results": {"notes": ["Within 1.5 eV of the Fermi level the density of states, per eV and atom and averaged over about 0.1 eV, is highest (1.10) at the lower end of that range. Within 1.5 eV of the Fermi level it is lowest (0.36) at +0.55 eV."]}, "run_times": {"this_property": ["Our DFT code, r²SCAN single point with density of states (10 atoms, 507 k-points, 2,304-point k-mesh for the density of states): 24 s on 16 vCPUs (AMD EPYC)."]}}